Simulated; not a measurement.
{"formula": "YGaO3", "space_group": "R-3c", "property": "band gap", "method": {"name": "HSE06, without phonons or spin–orbit coupling, but for the values that name the coupling", "program": "dft", "known_error": "In our tests on crystals other than halides to which it gave 4 to 6 eV, HSE06 missed 14 measured band gaps by 0.4 eV on average, nearly always too narrow, and 28 edges of absorption by as much, either way."}, "notes": ["The remaining notes are on the crystal's structure and ground state.", "Another structure of this formula, one from the Materials Project in space group P6_3cm, lies 54 meV per atom below the crystal."], "caution": "The crystal's structure or ground state is in some doubt; see the notes after the results.", "structure": {"cell": {"a": 5.425, "c": 12.893}, "sites": [["Y", "6a", 0, 0, 0.25], ["Ga", "6b", 0, 0, 0], ["O", "18e", 0.4085, 0, 0.25]], "relaxed_in": "r²SCAN", "starting_structure": "a calculated one from the Open Quantum Materials Database"}, "values": {"band_gap_eV": 5.92, "gap_type": "direct", "valence_top_at": "Γ", "conduction_bottom_at": "Γ", "least_direct_gap_eV": 5.92, "band_gap_with_spin_orbit_eV": 5.92}, "ground_state": {"method": "r²SCAN", "program": "dft", "energy_above_hull_meV_per_atom": 92, "band_gap_eV": 4.94, "magnetic_order": "none"}, "notes_on_the_results": {"notes": ["Spin–orbit coupling doesn't change the gap in r²SCAN on this structure, and so is taken not to change HSE06's.", "The remaining notes are on the crystal's structure and ground state.", "Another structure of this formula, one built by analogy in space group Pnma, lies 61 meV per atom below the crystal."]}, "run_times": {"this_property": ["HSE06 single point with band energies (10 atoms, 4×4×4 k-mesh, bands at 1 k-point): 10 s on 16 vCPUs (AMD EPYC).", "r²SCAN+SOC single point with band energies (10 atoms, 108 k-points, with a search for the band edges over many further k-points): 6 s on 16 vCPUs (AMD EPYC).", "Together these used 4.3 vCPU-minutes.", "Of these, the runs added for a study of the band edges with spin–orbit coupling (methods run: r²SCAN+SOC) used 96 vCPU-seconds.", "A calculation may also rest on runs that weren't added for it."]}}